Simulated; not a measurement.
{"formula": "KCaCuCl4", "space_group": "P2_1/m", "property": "effective masses", "method": {"name": "r²SCAN+rVV10 without spin–orbit coupling or phonons, as the bare bands' conductivity masses, averaged over each edge's carriers at 300 K", "program": "The DFT code and BoltzTraP2 26.3.1", "known_error": "We have no test on bands as narrow as its holes', whose masses depend strongly on the functional, and whose real carriers often hop as small polarons, while in our tests the electrons' masses of 12 semiconductors were 8% off HSE06's."}, "notes": ["A carrier's mass is the harmonic mean over directions.", "The distance to the next band is the least at one k-point, among the states within 0.1 eV of the edge.", "Values are capped at 50 mₑ. A heavier mass is only rough, and the interpolation's noise can make it far too light.", "Coordinates of k are in the reciprocal axes of the conventional cell.", "The remaining notes are on the crystal's structure and ground state.", "r²SCAN binds monovalent Cu in halides too weakly against divalent Cu and the metal, by 0.3 to 0.5 eV for each Cu atom in our tests against measurement. So it makes the real CuCl, CuBr and CuI unstable, and halides with less Cu too stable.", "r²SCAN+rVV10 puts Cu's and Ag's filled d levels too high, so such a compound's gap is typically 1 to 2 eV too narrow, and can close."], "structure": {"cell": {"a": 6.379, "b": 6.727, "c": 8.389, "beta": 108.98}, "sites": [["K", "2e", 0.2306, 0.25, 0.053], ["Ca", "2e", 0.2276, 0.25, 0.5562], ["Cu", "2e", 0.7657, 0.25, 0.6789], ["Cl", "2e", 0.5435, 0.25, 0.4056], ["Cl", "2e", 0.5733, 0.25, 0.861], ["Cl", "4f", 0.0198, 0.5077, 0.7175]], "relaxed_in": "r²SCAN+rVV10", "starting_structure": "a calculated one from the Alexandria database"}, "values": {"electron_mass_mₑ": 0.47, "electron_masses_by_direction_mₑ": {"at 2° from c": 0.41, "along b": 0.46, "at 2° from the normal to the bc plane": 0.57}, "electron_density_of_states_mass_mₑ": 0.47, "effective_density_of_conduction_states_at_300_K_per_cm3": 8e+18, "conduction_bottom_at": "Γ", "distance_to_the_next_conduction_band_eV": 0.99, "hole_mass_mₑ": 4.3, "hole_masses_by_direction_mₑ": {"along b": 1.6, "at 5° from a": 18, "at 5° from the normal to the ab plane": "over 50"}, "hole_density_of_states_mass_mₑ": 7.3, "effective_density_of_valence_states_at_300_K_per_cm3": 5e+20, "valence_top_at": "zone-boundary point k = (0.5, 0, 0)", "distance_to_the_next_valence_band_eV": 0.03}, "ground_state": {"method": "r²SCAN+rVV10", "program": "dft", "energy_above_hull_meV_per_atom": 44, "magnetic_order": "none"}, "notes_on_the_results": {"notes": ["Holes, whose edge lies at the zone-boundary point k = (0.5, 0, 0): 1.59 mₑ along b, 18.4 at 5° from a and 68 at 5° from the normal to the ab plane, with a harmonic mean of 4.30. Their density-of-states mass, with all bands and valleys, is 7.35 mₑ. At the edge's own wavevector, the next band lies 0.12 eV lower. Among the states within 0.1 eV of the edge, that vertical distance falls to about 0.03 eV."]}, "run_times": {"this_property": ["r²SCAN+rVV10 single point with band energies, 6 runs (14 atoms, 30 k-points): from 8 s (bands at 128 k-points) to 23 s (bands at 238 k-points) on 16 vCPUs, summing to 82 s.", "r²SCAN+rVV10 single point with band energies (14 atoms, 30 k-points, bands at 1 k-point): 13 s on 4 vCPUs (Intel Xeon).", "BoltzTraP2, band interpolation and Boltzmann transport (14 atoms, 7 bands, 424 irreducible k-points): 15 s on 4 vCPUs (Intel Xeon).", "Together these used 24 vCPU-minutes."]}}